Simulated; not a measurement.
{"material": "amorphous Hf₀.₈Al₀.₂O₁.₉ on 4H-SiC", "family": "amorphous insulators on GaN and silicon carbide", "design": {"channel": "4H-SiC", "host": "Hf", "guest": "Al", "share": 0.2, "nitrogen": 0}, "what": "one periodic stack of amorphous Hf₀.₈Al₀.₂O₁.₉ and 4H-SiC(0001), with two interfaces", "formula": "Al6Hf24C120H24O69Si120", "method": "Quenched from the melt with the learned potential PET-MAD, and partly relaxed in r²SCAN with the channel's inner planes held. The barriers use this stack's line-up, HSE06 edges for the channel, and dielectric-dependent PBE0 edges for the vibrating glass. The channel is two mirrored halves, whose backs are capped with hydrogen and face each other across a gap.", "check_against_measurements": {"summary": "Barriers for holes were compared with 18 photoemission values from three groups, mostly of simple oxides on GaN. A change of insulator within one group's values was 0.63 eV off, against 1.03 eV for predicting no change, but among the metal oxides alone it was hardly better than predicting no change. Barriers for electrons failed the same check (1.6 eV off, no better than no change), and oxynitrides, the interface's own dipole and the other properties are unchecked.", "properties": {"barrier for holes": {"bar": "missed, with an error in a change of 0.63 eV, where 0.5 was allowed and predicting no change gives 1.03", "least_change_taken_as_resolved": "0.65 eV"}}, "failed": {"barrier for electrons": "an error in a change of 1.63 eV, against a bar of 0.50 and 1.60 for predicting no change"}}, "known_limit": "Against 12 measured cases on GaN and SiC, ten of this method's conduction edges were within about 0.8 eV, as often high as low. MgO's was about 3 eV too low, and that of an oxide of Al and Ti 1.5 eV too high. So a change in the barrier for electrons between insulators was no better than predicting none.", "caveats": ["By our own rule, a cell is partly crystallised if its cations' strongest Bragg peak is over half a perfect crystal's. Glassy ones have 0.15 to 0.4 of it, and some lie between.", "The hybrid's gaps of these glasses can miss those of real films by about 2 eV either way. Silica's is 9.9 eV against a measured 8.9 (Afanas'ev and Stesmans, 2000), and MgO's barriers on GaN are 2.3 eV for holes and 0.1 for electrons, against a measured 1.2 and 2.8 (Supardan and colleagues, 2019)."], "against_photoemission": "This very pair wasn't compared. In the check's HfO₂ on 4H-SiC, the insulator's conduction edge over the channel's valence edge is 0.23 eV above one group's measured value, and the barrier for holes is 0.57 eV above one group's measured value. This design may miss by another amount.", "quench_ps": 13.8, "partly_crystallised": false, "strongest_bragg_peak_of_the_cations": 0.219, "barriers_ev": {"electrons": 0.787, "holes": 2.466}, "r2scan_gap_at_one_k_point_ev": 3.042, "largest_force_left_ev_angstrom": 0.111, "structure_from_learned_potential": {"lattice_angstrom": [[9.228, 5.328, 0.0], [-9.228, 5.328, 0.0], [0.0, 0.0, 42.861]], "sites_fractional": [["Si", 0.0017, 0.5101, 0.6369], ["Si", 0.1674, 0.843, 0.6386], ["Si", 0.0015, 0.009, 0.6379], ["Si", 0.1664, 0.3379, 0.6401], ["Si", 0.3296, 0.6714, 0.6413], ["Si", 0.333, 0.1749, 0.6382], ["Si", 0.503, 0.5054, 0.6413], ["Si", 0.667, 0.845, 0.6409], ["Si", 0.498, 0.0092, 0.6414], ["Si", 0.67, 0.3445, 0.6396], ["Si", 0.8354, 0.6767, 0.6373], ["Si", 0.8317, 0.175, 0.6421], ["C", 0.169, 0.6756, 0.6241], ["C", 0.3358, 0.0085, 0.6244], ["C", 0.1672, 0.1737, 0.6238], ["C", 0.335, 0.5059, 0.6265], ["C", 0.4984, 0.8408, 0.6271], ["C", 0.5019, 0.3404, 0.6249], ["C", 0.6657, 0.6756, 0.6255], ["C", 0.8326, 0.009, 0.6254], ["C", 0.6658, 0.1733, 0.6264], ["C", 0.8334, 0.5084, 0.6234], ["C", 0.0006, 0.841, 0.6237], ["C", 0.9991, 0.3379, 0.6255], ["Si", 0.1675, 0.6683, 0.5805], ["Si", 0.3344, 0.0014, 0.5806], ["Si", 0.1668, 0.1679, 0.5803], ["Si", 0.3338, 0.501, 0.5816], ["Si", 0.4996, 0.8347, 0.5816], ["Si", 0.5005, 0.3346, 0.5808], ["Si", 0.6659, 0.6682, 0.581], ["Si", 0.8328, 0.0018, 0.5811], ["Si", 0.6662, 0.1674, 0.5814], ["Si", 0.8329, 0.5012, 0.58], ["Si", 0.0001, 0.8343, 0.5801], ["Si", 0.9995, 0.3331, 0.5811], ["C", 0.1667, 0.5, 0.5661], ["C", 0.3333, 0.8333, 0.5661], ["C", 0.1667, 1.0, 0.5661], ["C", 0.3333, 0.3333, 0.5661], ["C", 0.5, 0.6667, 0.5661], ["C", 0.5, 0.1667, 0.5661], ["C", 0.6667, 0.5, 0.5661], ["C", 0.8333, 0.8333, 0.5661], ["C", 0.6667, 1.0, 0.5661], ["C", 0.8333, 0.3333, 0.5661], ["C", 0.0, 0.6667, 0.5661], ["C", 0.0, 0.1667, 0.5661], ["Si", 0.1667, 0.5, 0.5219], ["Si", 0.3333, 0.8333, 0.5219], ["Si", 0.1667, 1.0, 0.5219], ["Si", 0.3333, 0.3333, 0.5219], ["Si", 0.5, 0.6667, 0.5219], ["Si", 0.5, 0.1667, 0.5219], ["Si", 0.6667, 0.5, 0.5219], ["Si", 0.8333, 0.8333, 0.5219], ["Si", 0.6667, 1.0, 0.5219], ["Si", 0.8333, 0.3333, 0.5219], ["Si", 0.0, 0.6667, 0.5219], ["Si", 0.0, 0.1667, 0.5219], ["C", 0.1667, 0.6667, 0.5072], ["C", 0.3333, 0.0, 0.5072], ["C", 0.1667, 0.1667, 0.5072], ["C", 0.3333, 0.5, 0.5072], ["C", 0.5, 0.8333, 0.5072], ["C", 0.5, 0.3333, 0.5072], ["C", 0.6667, 0.6667, 0.5072], ["C", 0.8333, 0.0, 0.5072], ["C", 0.6667, 0.1667, 0.5072], ["C", 0.8333, 0.5, 0.5072], ["C", 0.0, 0.8333, 0.5072], ["C", 0.0, 0.3333, 0.5072], ["Si", 0.1667, 0.6667, 0.4631], ["Si", 0.3333, 0.0, 0.4631], ["Si", 0.1667, 0.1667, 0.4631], ["Si", 0.3333, 0.5, 0.4631], ["Si", 0.5, 0.8333, 0.4631], ["Si", 0.5, 0.3333, 0.4631], ["Si", 0.6667, 0.6667, 0.4631], ["Si", 0.8333, 0.0, 0.4631], ["Si", 0.6667, 0.1667, 0.4631], ["Si", 0.8333, 0.5, 0.4631], ["Si", 0.0, 0.8333, 0.4631], ["Si", 0.0, 0.3333, 0.4631], ["C", 1.0, 0.5, 0.4486], ["C", 0.1667, 0.8333, 0.4486], ["C", 0.0, 0.0, 0.4486], ["C", 0.1667, 0.3333, 0.4486], ["C", 0.3333, 0.6667, 0.4486], ["C", 0.3333, 0.1667, 0.4486], ["C", 0.5, 0.5, 0.4486], ["C", 0.6667, 0.8333, 0.4486], ["C", 0.5, 1.0, 0.4486], ["C", 0.6667, 0.3333, 0.4486], ["C", 0.8333, 0.6667, 0.4486], ["C", 0.8333, 0.1667, 0.4486], ["Si", 1.0, 0.5, 0.4044], ["Si", 0.1667, 0.8333, 0.4044], ["Si", 0.0, 0.0, 0.4044], ["Si", 0.1667, 0.3333, 0.4044], ["Si", 0.3333, 0.6667, 0.4044], ["Si", 0.3333, 0.1667, 0.4044], ["Si", 0.5, 0.5, 0.4044], ["Si", 0.6667, 0.8333, 0.4044], ["Si", 0.5, 1.0, 0.4044], ["Si", 0.6667, 0.3333, 0.4044], ["Si", 0.8333, 0.6667, 0.4044], ["Si", 0.8333, 0.1667, 0.4044], ["C", 0.1667, 0.6667, 0.3897], ["C", 0.3333, 0.0, 0.3897], ["C", 0.1667, 0.1667, 0.3897], ["C", 0.3333, 0.5, 0.3897], ["C", 0.5, 0.8333, 0.3897], ["C", 0.5, 0.3333, 0.3897], ["C", 0.6667, 0.6667, 0.3897], ["C", 0.8333, 0.0, 0.3897], ["C", 0.6667, 0.1667, 0.3897], ["C", 0.8333, 0.5, 0.3897], ["C", 0.0, 0.8333, 0.3897], ["C", 0.0, 0.3333, 0.3897], ["H", 0.1667, 0.6667, 0.3647], ["H", 0.3333, 0.0, 0.3647], ["H", 0.1667, 0.1667, 0.3647], ["H", 0.3333, 0.5, 0.3647], ["H", 0.5, 0.8333, 0.3647], ["H", 0.5, 0.3333, 0.3647], ["H", 0.6667, 0.6667, 0.3647], ["H", 0.8333, 0.0, 0.3647], ["H", 0.6667, 0.1667, 0.3647], ["H", 0.8333, 0.5, 0.3647], ["H", 0.0, 0.8333, 0.3647], ["H", 0.0, 0.3333, 0.3647], ["Si", 0.994, 0.4921, 0.999], ["Si", 0.1637, 0.829, 0.9988], ["Si", 0.0014, 0.9967, 0.9995], ["Si", 0.1653, 0.3342, 0.9998], ["Si", 0.3319, 0.665, 0.0], ["Si", 0.3349, 0.1633, 0.9974], ["Si", 0.501, 0.4992, 0.9985], ["Si", 0.6669, 0.8316, 0.0007], ["Si", 0.5001, 0.9966, 0.0034], ["Si", 0.6611, 0.3241, 0.9992], ["Si", 0.8308, 0.6633, 0.9985], ["Si", 0.8313, 0.161, 0.0022], ["C", 0.1633, 0.6621, 0.0134], ["C", 0.3308, 0.9974, 0.0141], ["C", 0.1688, 0.1667, 0.013], ["C", 0.3337, 0.4991, 0.0137], ["C", 0.4984, 0.829, 0.0158], ["C", 0.4973, 0.3304, 0.0134], ["C", 0.6664, 0.664, 0.0142], ["C", 0.8347, 0.9959, 0.0151], ["C", 0.6658, 0.1639, 0.0163], ["C", 0.8286, 0.4955, 0.0131], ["C", 0.9978, 0.8287, 0.0142], ["C", 0.9993, 0.3305, 0.0153], ["Si", 0.1659, 0.6659, 0.0582], ["Si", 0.3323, 0.9999, 0.0585], ["Si", 0.1675, 0.1669, 0.058], ["Si", 0.3335, 0.4999, 0.0584], ["Si", 0.4996, 0.8322, 0.0593], ["Si", 0.4992, 0.3327, 0.058], ["Si", 0.6669, 0.666, 0.0584], ["Si", 0.8338, 0.9991, 0.0589], ["Si", 0.6667, 0.1668, 0.0595], ["Si", 0.8323, 0.4994, 0.058], ["Si", 0.9992, 0.8322, 0.0583], ["Si", 0.0003, 0.3332, 0.0589], ["C", 0.1667, 0.5, 0.0733], ["C", 0.3333, 0.8333, 0.0733], ["C", 0.1667, 1.0, 0.0733], ["C", 0.3333, 0.3333, 0.0733], ["C", 0.5, 0.6667, 0.0733], ["C", 0.5, 0.1667, 0.0733], ["C", 0.6667, 0.5, 0.0733], ["C", 0.8333, 0.8333, 0.0733], ["C", 0.6667, 1.0, 0.0733], ["C", 0.8333, 0.3333, 0.0733], ["C", 0.0, 0.6667, 0.0733], ["C", 0.0, 0.1667, 0.0733], ["Si", 0.1667, 0.5, 0.1175], ["Si", 0.3333, 0.8333, 0.1175], ["Si", 0.1667, 1.0, 0.1175], ["Si", 0.3333, 0.3333, 0.1175], ["Si", 0.5, 0.6667, 0.1175], ["Si", 0.5, 0.1667, 0.1175], ["Si", 0.6667, 0.5, 0.1175], ["Si", 0.8333, 0.8333, 0.1175], ["Si", 0.6667, 1.0, 0.1175], ["Si", 0.8333, 0.3333, 0.1175], ["Si", 0.0, 0.6667, 0.1175], ["Si", 0.0, 0.1667, 0.1175], ["C", 0.1667, 0.6667, 0.1322], ["C", 0.3333, 0.0, 0.1322], ["C", 0.1667, 0.1667, 0.1322], ["C", 0.3333, 0.5, 0.1322], ["C", 0.5, 0.8333, 0.1322], ["C", 0.5, 0.3333, 0.1322], ["C", 0.6667, 0.6667, 0.1322], ["C", 0.8333, 0.0, 0.1322], ["C", 0.6667, 0.1667, 0.1322], ["C", 0.8333, 0.5, 0.1322], ["C", 0.0, 0.8333, 0.1322], ["C", 0.0, 0.3333, 0.1322], ["Si", 0.1667, 0.6667, 0.1762], ["Si", 0.3333, 0.0, 0.1762], ["Si", 0.1667, 0.1667, 0.1762], ["Si", 0.3333, 0.5, 0.1762], ["Si", 0.5, 0.8333, 0.1762], ["Si", 0.5, 0.3333, 0.1762], ["Si", 0.6667, 0.6667, 0.1762], ["Si", 0.8333, 0.0, 0.1762], ["Si", 0.6667, 0.1667, 0.1762], ["Si", 0.8333, 0.5, 0.1762], ["Si", 0.0, 0.8333, 0.1762], ["Si", 0.0, 0.3333, 0.1762], ["C", 1.0, 0.5, 0.1908], ["C", 0.1667, 0.8333, 0.1908], ["C", 0.0, 0.0, 0.1908], ["C", 0.1667, 0.3333, 0.1908], ["C", 0.3333, 0.6667, 0.1908], ["C", 0.3333, 0.1667, 0.1908], ["C", 0.5, 0.5, 0.1908], ["C", 0.6667, 0.8333, 0.1908], ["C", 0.5, 1.0, 0.1908], ["C", 0.6667, 0.3333, 0.1908], ["C", 0.8333, 0.6667, 0.1908], ["C", 0.8333, 0.1667, 0.1908], ["Si", 1.0, 0.5, 0.235], ["Si", 0.1667, 0.8333, 0.235], ["Si", 0.0, 0.0, 0.235], ["Si", 0.1667, 0.3333, 0.235], ["Si", 0.3333, 0.6667, 0.235], ["Si", 0.3333, 0.1667, 0.235], ["Si", 0.5, 0.5, 0.235], ["Si", 0.6667, 0.8333, 0.235], ["Si", 0.5, 1.0, 0.235], ["Si", 0.6667, 0.3333, 0.235], ["Si", 0.8333, 0.6667, 0.235], ["Si", 0.8333, 0.1667, 0.235], ["C", 0.1667, 0.6667, 0.2497], ["C", 0.3333, 0.0, 0.2497], ["C", 0.1667, 0.1667, 0.2497], ["C", 0.3333, 0.5, 0.2497], ["C", 0.5, 0.8333, 0.2497], ["C", 0.5, 0.3333, 0.2497], ["C", 0.6667, 0.6667, 0.2497], ["C", 0.8333, 0.0, 0.2497], ["C", 0.6667, 0.1667, 0.2497], ["C", 0.8333, 0.5, 0.2497], ["C", 0.0, 0.8333, 0.2497], ["C", 0.0, 0.3333, 0.2497], ["H", 0.1667, 0.6667, 0.2747], ["H", 0.3333, 0.0, 0.2747], ["H", 0.1667, 0.1667, 0.2747], ["H", 0.3333, 0.5, 0.2747], ["H", 0.5, 0.8333, 0.2747], ["H", 0.5, 0.3333, 0.2747], ["H", 0.6667, 0.6667, 0.2747], ["H", 0.8333, 0.0, 0.2747], ["H", 0.6667, 0.1667, 0.2747], ["H", 0.8333, 0.5, 0.2747], ["H", 0.0, 0.8333, 0.2747], ["H", 0.0, 0.3333, 0.2747], ["O", 0.1096, 0.4583, 0.8221], ["O", 0.51, 0.5082, 0.9602], ["O", 0.7271, 0.2525, 0.9094], ["O", 0.5816, 0.0273, 0.7676], ["O", 0.7876, 0.4944, 0.7285], ["O", 0.3268, 0.1706, 0.6765], ["O", 0.3436, 0.6754, 0.9609], ["O", 0.0874, 0.4486, 0.9068], ["O", 0.8767, 0.174, 0.8], ["Hf", 0.2548, 0.6661, 0.7227], ["O", 0.9995, 0.5172, 0.6741], ["O", 0.1053, 0.0032, 0.9046], ["O", 0.8919, 0.3661, 0.8583], ["O", 0.1687, 0.327, 0.6781], ["Hf", 0.6917, 0.34, 0.8708], ["Hf", 0.5215, 0.1333, 0.9303], ["Hf", 0.0095, 0.8142, 0.8225], ["O", 0.9779, 0.4688, 0.9615], ["O", 0.1659, 0.3432, 0.9607], ["O", 0.8712, 0.8612, 0.845], ["O", 0.1533, 0.8248, 0.9608], ["O", 0.0231, 0.6857, 0.8958], ["O", 0.6551, 0.8307, 0.9628], ["O", 0.7202, 0.9861, 0.8739], ["O", 0.8248, 0.1553, 0.9647], ["Hf", 0.6806, 0.7003, 0.8216], ["O", 0.0018, 0.9204, 0.7376], ["O", 0.2486, 0.6727, 0.7746], ["Hf", 0.0898, 0.577, 0.8699], ["O", 0.0659, 0.4931, 0.7312], ["O", 0.3029, 0.1215, 0.7308], ["O", 0.4883, 0.0173, 0.6821], ["O", 0.0863, 0.2013, 0.7443], ["O", 0.9818, 0.1633, 0.9137], ["Al", 0.1711, 0.1342, 0.8322], ["O", 0.4927, 0.936, 0.912], ["O", 0.0333, 0.7405, 0.7773], ["O", 0.8292, 0.6839, 0.6765], ["Hf", 0.8121, 0.6029, 0.77], ["Hf", 0.637, 0.0116, 0.7176], ["O", 0.3272, 0.9781, 0.794], ["Hf", 0.5277, 0.6369, 0.7529], ["O", 0.4518, 0.9043, 0.8362], ["O", 0.6226, 0.2326, 0.8244], ["O", 0.6982, 0.6642, 0.7276], ["O", 0.4817, 0.7922, 0.7349], ["Al", 0.9796, 0.2872, 0.8341], ["O", 0.3044, 0.3562, 0.9084], ["O", 0.0198, 0.9984, 0.9616], ["O", 0.6043, 0.5414, 0.7834], ["Hf", 0.4005, 0.0847, 0.838], ["O", 0.5225, 0.4977, 0.6793], ["O", 0.9976, 0.0071, 0.6758], ["O", 0.5616, 0.6817, 0.8567], ["O", 0.1015, 0.6897, 0.8304], ["Hf", 0.2476, 0.2786, 0.7146], ["O", 0.8306, 0.8165, 0.7852], ["Hf", 0.9137, 0.3, 0.9318], ["O", 0.6796, 0.8687, 0.6798], ["O", 0.2958, 0.6561, 0.8826], ["Hf", 0.1701, 0.1762, 0.9322], ["O", 0.3171, 0.6691, 0.6792], ["O", 0.4879, 0.1686, 0.8823], ["O", 0.3522, 0.4779, 0.7345], ["O", 0.178, 0.978, 0.8475], ["Hf", 0.1888, 0.9504, 0.7592], ["Al", 0.0798, 0.5746, 0.7964], ["O", 0.6915, 0.3719, 0.6778], ["Hf", 0.8994, 0.9921, 0.8829], ["O", 0.751, 0.2174, 0.737], ["Al", 0.3152, 0.0121, 0.6968], ["Hf", 0.853, 0.8621, 0.7038], ["Hf", 0.6554, 0.6214, 0.9257], ["Hf", 0.9383, 0.0388, 0.769], ["O", 0.8251, 0.8092, 0.9099], ["O", 0.8277, 0.6685, 0.959], ["O", 0.5016, 0.9863, 0.9652], ["Hf", 0.8823, 0.3869, 0.7081], ["O", 0.6368, 0.2908, 0.9618], ["O", 0.8154, 0.1827, 0.681], ["O", 0.815, 0.6126, 0.8215], ["O", 0.5101, 0.695, 0.9156], ["O", 0.6703, 0.4883, 0.8944], ["Al", 0.5081, 0.8341, 0.9442], ["Hf", 0.5119, 0.8241, 0.8735], ["O", 0.8815, 0.4514, 0.7842], ["O", 0.0416, 0.171, 0.8486], ["Hf", 0.7356, 0.2317, 0.7853], ["O", 0.0963, 0.0312, 0.796], ["O", 0.176, 0.8658, 0.6757], ["Hf", 0.4294, 0.8514, 0.7898], ["O", 0.3555, 0.2382, 0.8288], ["O", 0.7862, 0.9693, 0.7345], ["Al", 0.6873, 0.5252, 0.6974], ["O", 0.2722, 0.8668, 0.7286], ["Hf", 0.0124, 0.8133, 0.9286], ["O", 0.5435, 0.7461, 0.794], ["O", 0.3387, 0.1559, 0.9574], ["Hf", 0.2916, 0.5233, 0.9218]]}, "structure_after_r2scan": {"lattice_angstrom": [[9.228, 5.328, 0.0], [-9.228, 5.328, 0.0], [0.0, 0.0, 42.861]], "sites_fractional": [["Si", 0.0019, 0.5068, 0.6374], ["Si", 0.1673, 0.839, 0.6386], ["Si", 0.0017, 0.0049, 0.6381], ["Si", 0.1675, 0.3345, 0.6402], ["Si", 0.3301, 0.6675, 0.6411], ["Si", 0.3336, 0.1708, 0.6382], ["Si", 0.5035, 0.5015, 0.6413], ["Si", 0.6675, 0.8411, 0.6409], ["Si", 0.4989, 0.005, 0.6412], ["Si", 0.67, 0.3399, 0.6393], ["Si", 0.8354, 0.6722, 0.6373], ["Si", 0.8334, 0.1721, 0.6416], ["C", 0.1689, 0.6721, 0.6243], ["C", 0.336, 0.0048, 0.6245], ["C", 0.1675, 0.1702, 0.6241], ["C", 0.3356, 0.5027, 0.6266], ["C", 0.499, 0.8371, 0.6271], ["C", 0.5018, 0.3365, 0.6248], ["C", 0.6662, 0.6722, 0.6257], ["C", 0.8334, 0.0057, 0.6254], ["C", 0.6664, 0.1698, 0.6263], ["C", 0.8339, 0.5048, 0.6234], ["C", 0.0007, 0.8374, 0.6238], ["C", 0.0008, 0.336, 0.6256], ["Si", 0.1674, 0.6677, 0.5806], ["Si", 0.3345, 0.0008, 0.5806], ["Si", 0.1667, 0.1672, 0.5804], ["Si", 0.3339, 0.5003, 0.5816], ["Si", 0.4997, 0.834, 0.5816], ["Si", 0.5003, 0.3339, 0.5808], ["Si", 0.6659, 0.6676, 0.5811], ["Si", 0.8331, 0.0012, 0.5811], ["Si", 0.6662, 0.1668, 0.5813], ["Si", 0.8331, 0.5007, 0.5801], ["Si", 0.0001, 0.8337, 0.5802], ["Si", 1.0, 0.3329, 0.5811], ["C", 0.1667, 0.5, 0.5661], ["C", 0.3333, 0.8333, 0.5661], ["C", 0.1667, 1.0, 0.5661], ["C", 0.3333, 0.3333, 0.5661], ["C", 0.5, 0.6667, 0.5661], ["C", 0.5, 0.1667, 0.5661], ["C", 0.6667, 0.5, 0.5661], ["C", 0.8333, 0.8333, 0.5661], ["C", 0.6667, 1.0, 0.5661], ["C", 0.8333, 0.3333, 0.5661], ["C", 0.0, 0.6667, 0.5661], ["C", 0.0, 0.1667, 0.5661], ["Si", 0.1667, 0.5, 0.5219], ["Si", 0.3333, 0.8333, 0.5219], ["Si", 0.1667, 1.0, 0.5219], ["Si", 0.3333, 0.3333, 0.5219], ["Si", 0.5, 0.6667, 0.5219], ["Si", 0.5, 0.1667, 0.5219], ["Si", 0.6667, 0.5, 0.5219], ["Si", 0.8333, 0.8333, 0.5219], ["Si", 0.6667, 1.0, 0.5219], ["Si", 0.8333, 0.3333, 0.5219], ["Si", 0.0, 0.6667, 0.5219], ["Si", 0.0, 0.1667, 0.5219], ["C", 0.1667, 0.6667, 0.5072], ["C", 0.3333, 0.0, 0.5072], ["C", 0.1667, 0.1667, 0.5072], ["C", 0.3333, 0.5, 0.5072], ["C", 0.5, 0.8333, 0.5072], ["C", 0.5, 0.3333, 0.5072], ["C", 0.6667, 0.6667, 0.5072], ["C", 0.8333, 0.0, 0.5072], ["C", 0.6667, 0.1667, 0.5072], ["C", 0.8333, 0.5, 0.5072], ["C", 0.0, 0.8333, 0.5072], ["C", 0.0, 0.3333, 0.5072], ["Si", 0.1667, 0.6667, 0.4631], ["Si", 0.3333, 0.0, 0.4631], ["Si", 0.1667, 0.1667, 0.4631], ["Si", 0.3333, 0.5, 0.4631], ["Si", 0.5, 0.8333, 0.4631], ["Si", 0.5, 0.3333, 0.4631], ["Si", 0.6667, 0.6667, 0.4631], ["Si", 0.8333, 0.0, 0.4631], ["Si", 0.6667, 0.1667, 0.4631], ["Si", 0.8333, 0.5, 0.4631], ["Si", 0.0, 0.8333, 0.4631], ["Si", 0.0, 0.3333, 0.4631], ["C", 1.0, 0.5, 0.4486], ["C", 0.1667, 0.8333, 0.4486], ["C", 0.0, 0.0, 0.4486], ["C", 0.1667, 0.3333, 0.4486], ["C", 0.3333, 0.6667, 0.4486], ["C", 0.3333, 0.1667, 0.4486], ["C", 0.5, 0.5, 0.4486], ["C", 0.6667, 0.8333, 0.4486], ["C", 0.5, 1.0, 0.4486], ["C", 0.6667, 0.3333, 0.4486], ["C", 0.8333, 0.6667, 0.4486], ["C", 0.8333, 0.1667, 0.4486], ["Si", 1.0, 0.5, 0.4044], ["Si", 0.1667, 0.8333, 0.4044], ["Si", 0.0, 0.0, 0.4044], ["Si", 0.1667, 0.3333, 0.4044], ["Si", 0.3333, 0.6667, 0.4044], ["Si", 0.3333, 0.1667, 0.4044], ["Si", 0.5, 0.5, 0.4044], ["Si", 0.6667, 0.8333, 0.4044], ["Si", 0.5, 1.0, 0.4044], ["Si", 0.6667, 0.3333, 0.4044], ["Si", 0.8333, 0.6667, 0.4044], ["Si", 0.8333, 0.1667, 0.4044], ["C", 0.1667, 0.6667, 0.3897], ["C", 0.3333, 0.0, 0.3897], ["C", 0.1667, 0.1667, 0.3897], ["C", 0.3333, 0.5, 0.3897], ["C", 0.5, 0.8333, 0.3897], ["C", 0.5, 0.3333, 0.3897], ["C", 0.6667, 0.6667, 0.3897], ["C", 0.8333, 0.0, 0.3897], ["C", 0.6667, 0.1667, 0.3897], ["C", 0.8333, 0.5, 0.3897], ["C", 0.0, 0.8333, 0.3897], ["C", 0.0, 0.3333, 0.3897], ["H", 0.1667, 0.6667, 0.3647], ["H", 0.3333, 0.0, 0.3647], ["H", 0.1667, 0.1667, 0.3647], ["H", 0.3333, 0.5, 0.3647], ["H", 0.5, 0.8333, 0.3647], ["H", 0.5, 0.3333, 0.3647], ["H", 0.6667, 0.6667, 0.3647], ["H", 0.8333, 0.0, 0.3647], ["H", 0.6667, 0.1667, 0.3647], ["H", 0.8333, 0.5, 0.3647], ["H", 0.0, 0.8333, 0.3647], ["H", 0.0, 0.3333, 0.3647], ["Si", 0.994, 0.4902, 0.9987], ["Si", 0.1636, 0.8273, 0.9989], ["Si", 0.0012, 0.9954, 0.9995], ["Si", 0.165, 0.332, 0.9998], ["Si", 0.332, 0.6637, 0.0001], ["Si", 0.3349, 0.1619, 0.9977], ["Si", 0.5012, 0.4981, 0.9986], ["Si", 0.6672, 0.831, 0.0008], ["Si", 0.4999, 0.9953, 0.0032], ["Si", 0.6609, 0.3228, 0.9991], ["Si", 0.8309, 0.6619, 0.9987], ["Si", 0.8311, 0.1597, 0.0021], ["C", 0.1633, 0.6605, 0.0133], ["C", 0.3309, 0.9958, 0.014], ["C", 0.1687, 0.1652, 0.0131], ["C", 0.3335, 0.4976, 0.0136], ["C", 0.4984, 0.8282, 0.0158], ["C", 0.4978, 0.3297, 0.0134], ["C", 0.6666, 0.6633, 0.0142], ["C", 0.8348, 0.9951, 0.0151], ["C", 0.6656, 0.1625, 0.0161], ["C", 0.829, 0.4942, 0.0129], ["C", 0.9979, 0.8276, 0.0141], ["C", 0.9991, 0.3289, 0.0152], ["Si", 0.1657, 0.6654, 0.0581], ["Si", 0.3323, 0.9995, 0.0585], ["Si", 0.1675, 0.1667, 0.058], ["Si", 0.3335, 0.4996, 0.0583], ["Si", 0.4995, 0.832, 0.0593], ["Si", 0.4993, 0.3326, 0.058], ["Si", 0.6669, 0.6659, 0.0584], ["Si", 0.8339, 0.9989, 0.0589], ["Si", 0.6666, 0.1665, 0.0594], ["Si", 0.8323, 0.4989, 0.0579], ["Si", 0.9991, 0.8319, 0.0583], ["Si", 0.0001, 0.3329, 0.0588], ["C", 0.1667, 0.5, 0.0733], ["C", 0.3333, 0.8333, 0.0733], ["C", 0.1667, 1.0, 0.0733], ["C", 0.3333, 0.3333, 0.0733], ["C", 0.5, 0.6667, 0.0733], ["C", 0.5, 0.1667, 0.0733], ["C", 0.6667, 0.5, 0.0733], ["C", 0.8333, 0.8333, 0.0733], ["C", 0.6667, 1.0, 0.0733], ["C", 0.8333, 0.3333, 0.0733], ["C", 0.0, 0.6667, 0.0733], ["C", 0.0, 0.1667, 0.0733], ["Si", 0.1667, 0.5, 0.1175], ["Si", 0.3333, 0.8333, 0.1175], ["Si", 0.1667, 1.0, 0.1175], ["Si", 0.3333, 0.3333, 0.1175], ["Si", 0.5, 0.6667, 0.1175], ["Si", 0.5, 0.1667, 0.1175], ["Si", 0.6667, 0.5, 0.1175], ["Si", 0.8333, 0.8333, 0.1175], ["Si", 0.6667, 1.0, 0.1175], ["Si", 0.8333, 0.3333, 0.1175], ["Si", 0.0, 0.6667, 0.1175], ["Si", 0.0, 0.1667, 0.1175], ["C", 0.1667, 0.6667, 0.1322], ["C", 0.3333, 0.0, 0.1322], ["C", 0.1667, 0.1667, 0.1322], ["C", 0.3333, 0.5, 0.1322], ["C", 0.5, 0.8333, 0.1322], ["C", 0.5, 0.3333, 0.1322], ["C", 0.6667, 0.6667, 0.1322], ["C", 0.8333, 0.0, 0.1322], ["C", 0.6667, 0.1667, 0.1322], ["C", 0.8333, 0.5, 0.1322], ["C", 0.0, 0.8333, 0.1322], ["C", 0.0, 0.3333, 0.1322], ["Si", 0.1667, 0.6667, 0.1762], ["Si", 0.3333, 0.0, 0.1762], ["Si", 0.1667, 0.1667, 0.1762], ["Si", 0.3333, 0.5, 0.1762], ["Si", 0.5, 0.8333, 0.1762], ["Si", 0.5, 0.3333, 0.1762], ["Si", 0.6667, 0.6667, 0.1762], ["Si", 0.8333, 0.0, 0.1762], ["Si", 0.6667, 0.1667, 0.1762], ["Si", 0.8333, 0.5, 0.1762], ["Si", 0.0, 0.8333, 0.1762], ["Si", 0.0, 0.3333, 0.1762], ["C", 1.0, 0.5, 0.1908], ["C", 0.1667, 0.8333, 0.1908], ["C", 0.0, 0.0, 0.1908], ["C", 0.1667, 0.3333, 0.1908], ["C", 0.3333, 0.6667, 0.1908], ["C", 0.3333, 0.1667, 0.1908], ["C", 0.5, 0.5, 0.1908], ["C", 0.6667, 0.8333, 0.1908], ["C", 0.5, 1.0, 0.1908], ["C", 0.6667, 0.3333, 0.1908], ["C", 0.8333, 0.6667, 0.1908], ["C", 0.8333, 0.1667, 0.1908], ["Si", 1.0, 0.5, 0.235], ["Si", 0.1667, 0.8333, 0.235], ["Si", 0.0, 0.0, 0.235], ["Si", 0.1667, 0.3333, 0.235], ["Si", 0.3333, 0.6667, 0.235], ["Si", 0.3333, 0.1667, 0.235], ["Si", 0.5, 0.5, 0.235], ["Si", 0.6667, 0.8333, 0.235], ["Si", 0.5, 1.0, 0.235], ["Si", 0.6667, 0.3333, 0.235], ["Si", 0.8333, 0.6667, 0.235], ["Si", 0.8333, 0.1667, 0.235], ["C", 0.1667, 0.6667, 0.2497], ["C", 0.3333, 0.0, 0.2497], ["C", 0.1667, 0.1667, 0.2497], ["C", 0.3333, 0.5, 0.2497], ["C", 0.5, 0.8333, 0.2497], ["C", 0.5, 0.3333, 0.2497], ["C", 0.6667, 0.6667, 0.2497], ["C", 0.8333, 0.0, 0.2497], ["C", 0.6667, 0.1667, 0.2497], ["C", 0.8333, 0.5, 0.2497], ["C", 0.0, 0.8333, 0.2497], ["C", 0.0, 0.3333, 0.2497], ["H", 0.1667, 0.6667, 0.2747], ["H", 0.3333, 0.0, 0.2747], ["H", 0.1667, 0.1667, 0.2747], ["H", 0.3333, 0.5, 0.2747], ["H", 0.5, 0.8333, 0.2747], ["H", 0.5, 0.3333, 0.2747], ["H", 0.6667, 0.6667, 0.2747], ["H", 0.8333, 0.0, 0.2747], ["H", 0.6667, 0.1667, 0.2747], ["H", 0.8333, 0.5, 0.2747], ["H", 0.0, 0.8333, 0.2747], ["H", 0.0, 0.3333, 0.2747], ["O", 0.1104, 0.4473, 0.8216], ["O", 0.5105, 0.5067, 0.9602], ["O", 0.7291, 0.2456, 0.9095], ["O", 0.584, 0.0105, 0.7681], ["O", 0.786, 0.4831, 0.7284], ["O", 0.3278, 0.1633, 0.6767], ["O", 0.3455, 0.6735, 0.9609], ["O", 0.0925, 0.4425, 0.9071], ["O", 0.8793, 0.1619, 0.7995], ["Hf", 0.2556, 0.6488, 0.7228], ["O", 0.9976, 0.5123, 0.6747], ["O", 0.1089, 0.9962, 0.9048], ["O", 0.8953, 0.3543, 0.8586], ["O", 0.1709, 0.3219, 0.6782], ["Hf", 0.6951, 0.3314, 0.8705], ["Hf", 0.5239, 0.1303, 0.9303], ["Hf", 0.0125, 0.8032, 0.8227], ["O", 0.9784, 0.4644, 0.9612], ["O", 0.1652, 0.338, 0.9606], ["O", 0.8743, 0.8499, 0.8452], ["O", 0.1537, 0.8215, 0.9609], ["O", 0.0281, 0.6788, 0.8956], ["O", 0.6567, 0.8306, 0.963], ["O", 0.7253, 0.9792, 0.873], ["O", 0.8256, 0.1532, 0.9646], ["Hf", 0.6836, 0.6871, 0.8221], ["O", 0.9988, 0.9012, 0.7378], ["O", 0.2509, 0.658, 0.7747], ["Hf", 0.0944, 0.5684, 0.8701], ["O", 0.0637, 0.4787, 0.7314], ["O", 0.3034, 0.1067, 0.7307], ["O", 0.489, 0.0092, 0.6819], ["O", 0.0865, 0.1835, 0.7433], ["O", 0.9829, 0.1569, 0.9131], ["Al", 0.1758, 0.1242, 0.8311], ["O", 0.4971, 0.9309, 0.9117], ["O", 0.0361, 0.7238, 0.7775], ["O", 0.8288, 0.6759, 0.6765], ["Hf", 0.8139, 0.5903, 0.7699], ["Hf", 0.6336, 0.9954, 0.7183], ["O", 0.3287, 0.9638, 0.7936], ["Hf", 0.5265, 0.6205, 0.7535], ["O", 0.4539, 0.8925, 0.8364], ["O", 0.6254, 0.2192, 0.8241], ["O", 0.697, 0.6537, 0.7279], ["O", 0.4831, 0.7769, 0.7353], ["Al", 0.9823, 0.2766, 0.8338], ["O", 0.3079, 0.3516, 0.909], ["O", 0.0204, 0.9962, 0.9616], ["O", 0.6071, 0.5276, 0.7837], ["Hf", 0.4048, 0.0748, 0.8374], ["O", 0.5236, 0.4918, 0.6793], ["O", 0.9973, 0.0002, 0.6762], ["O", 0.5676, 0.6732, 0.8576], ["O", 0.1059, 0.6798, 0.8304], ["Hf", 0.2487, 0.2659, 0.7136], ["O", 0.8348, 0.8039, 0.7858], ["Hf", 0.9171, 0.2952, 0.9317], ["O", 0.6798, 0.8616, 0.68], ["O", 0.3002, 0.6494, 0.8825], ["Hf", 0.1702, 0.17, 0.9322], ["O", 0.3173, 0.6625, 0.679], ["O", 0.4909, 0.1615, 0.8818], ["O", 0.3487, 0.4644, 0.7347], ["O", 0.1818, 0.9695, 0.8472], ["Hf", 0.1893, 0.9342, 0.7586], ["Al", 0.0801, 0.5641, 0.796], ["O", 0.6901, 0.364, 0.6776], ["Hf", 0.9037, 0.9846, 0.8825], ["O", 0.7431, 0.2044, 0.7365], ["Al", 0.317, 0.0021, 0.6967], ["Hf", 0.8533, 0.8526, 0.7036], ["Hf", 0.6575, 0.6147, 0.9255], ["Hf", 0.9399, 0.0259, 0.769], ["O", 0.8273, 0.802, 0.9096], ["O", 0.8279, 0.6647, 0.9591], ["O", 0.5018, 0.984, 0.9648], ["Hf", 0.8803, 0.3745, 0.7075], ["O", 0.6363, 0.2887, 0.9616], ["O", 0.8216, 0.1796, 0.6804], ["O", 0.818, 0.5994, 0.8222], ["O", 0.5141, 0.6911, 0.9159], ["O", 0.675, 0.4797, 0.8948], ["Al", 0.5096, 0.8309, 0.9443], ["Hf", 0.5169, 0.8162, 0.8738], ["O", 0.8808, 0.4374, 0.7842], ["O", 0.0465, 0.1608, 0.8478], ["Hf", 0.7371, 0.2179, 0.7848], ["O", 0.0996, 0.0179, 0.7953], ["O", 0.1752, 0.8597, 0.6759], ["Hf", 0.4297, 0.8362, 0.7904], ["O", 0.3599, 0.2268, 0.8268], ["O", 0.7877, 0.9599, 0.7347], ["Al", 0.6878, 0.5167, 0.6972], ["O", 0.2748, 0.8517, 0.7282], ["Hf", 0.0139, 0.806, 0.9284], ["O", 0.5461, 0.7326, 0.7945], ["O", 0.3382, 0.1535, 0.9578], ["Hf", 0.2959, 0.5183, 0.9225]]}, "definitions": "The barrier for holes is the channel's valence edge less the insulator's, and that for electrons is the insulator's conduction edge less the channel's. By our own rule, the glass's valence edge passes over one filled level for every 20 anions, which in oxides usually puts it 0.2 to 0.7 eV under the highest, and with nitrogen can put it further. Its conduction edge passes over up to as many empty levels that are spread over fewer than ten atoms.", "run_times": ["r²SCAN and HSE06 on the channel's crystal (8 atoms): 8 s on 16 vCPUs (Intel Xeon).", "melt, quench and vibrations of the glass with PET-MAD, 6 runs (116 atoms): 1,861 to 2,797 s each on 4 vCPUs (AMD EPYC).", "r²SCAN relaxation of the glass in the DFT code, 6 runs (116 atoms): 190 to 754 s each on 16 vCPUs (AMD EPYC, Intel Xeon).", "levels of the glass in the DFT code, once with HSE06 and twice with dielectric-dependent PBE0, 6 runs (116 atoms): 586 to 992 s each on 16 vCPUs (AMD EPYC, Intel Xeon).", "melt and quench of the insulator on the channel with PET-MAD, 10 runs (267 atoms): 998 to 1,967 s each on 16 vCPUs (AMD EPYC).", "r²SCAN relaxation of the stack in the DFT code, 10 runs (363 atoms): 202 to 383 s each on 16 vCPUs (AMD EPYC, Intel Xeon)."]}